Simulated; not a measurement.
{"formula": "YSi2", "space_group": "I4_1/amd", "property": "dilute substitutional solute", "of": {"solute": "Pt"}, "method": {"name": "r²SCAN supercell, relaxed in a fixed cell and corrected for its strain", "program": "dft", "known_error": "In pure non-magnetic metals, plain r²SCAN missed 22 measured heats of solution by 0.13 eV on average and up to 0.5, 32 changes of volume by 0.6 Å³ and up to 3.8, with transition metals' the worst, and 18 bindings with a vacancy by 0.07 eV and up to 0.2, and all three heats at saturation were 0.3 to 0.7 eV too high; no compound was checked."}, "notes": ["One atom of Pt took the place of one of Si or Y in a supercell of 54 atoms that repeats every 11.1 Å, and the atoms were relaxed in the fixed cell. Each of two unlike sites was calculated.", "No site between the atoms was calculated. Each relaxation kept its starting symmetry, so a lower form with less would have been missed. Zero-point motion and the entropy of vibrations are left out.", "Only the kinds of vacancy beside the solute were calculated, and the host's commonest may be another."], "caution": "The crystal's structure or ground state is in some doubt; see the notes after the results.", "structure": {"origin_choice": 2, "cell": {"a": 4.01, "c": 14.324}, "sites": [["Y", "4a", 0, 0.75, 0.125], ["Si", "8e", 0, 0.25, 0.2922]], "relaxed_in": "r²SCAN", "starting_structure": "a calculated one from the Materials Project"}, "values": {"replaces": "Si", "heat_of_solution_from_its_element_eV": -3.41, "chemical_potential_of_the_replaced_atom_for_that_heat_from_its_element_eV": 0.0, "heat_of_solution_at_saturation_eV": -0.75, "change_of_volume_Å3_per_solute_atom": -1.6, "strongest_binding_with_a_neighbouring_vacancy_eV": -1.0, "that_vacancy_is_of": "Si"}, "ground_state": {"method": "r²SCAN", "program": "dft", "energy_above_hull_meV_per_atom": 78, "magnetic_order": "none"}, "notes_on_the_results": {"notes": ["Its heat of solution on Si is −3.41 eV, counted from fcc Pt (space group Fm-3m), so dissolving it gives off heat. That is for the growth of the host that favours the solute most, with a chemical potential, counted from the element at 0 K, of 0.00 eV for Si, in equilibrium with solid Y₃Si₅ from our own calculations. It would be 2.21 eV on Y, in the growth that favours each. At saturation the heat on Si is −0.75 eV, with chemical potentials, counted from the elements at 0 K, of −2.67 eV for Pt and 0.00 eV for Si, in equilibrium with solid Y₂PtSi₃ (structure by analogy). That heat depends on how stable solid Y₂PtSi₃ really is, for which only a predicted structure was used. With little or no cost even then, it may dissolve far beyond the dilute limit, or form a compound that isn't listed. The host lies 78 meV per atom above its competing phases, which set the chemical potentials. Its own atoms' are on average that much higher, and one element's may be several times that, which would shift the heats.", "Relaxing moves the nearest atoms: 3 Si by 0.02 Å inwards on average. By the cell's stress and the host's bulk modulus, each atom of Pt would shrink the crystal by 1.6 Å³, or 9% of a mean atom's volume. The Pt has next to no moment.", "Its binding energy with a vacancy of Si at 2.37 Å is −1.00 eV, so they repel. There the Pt, which is on Si, moves 0.43 Å towards the empty site, which is 18% of the way. With other neighbours it is −1.47 eV for Si at 2.34 Å. Each is counted from the solute and the vacancy in cells of their own, with every cell corrected for its strain.", "The remaining notes are on the crystal's structure and ground state.", "Learned potentials relaxed some other structures of this formula and put them higher, and DFT didn't calculate them, so one may still be lower."]}, "run_times": {"this_property": ["Choice of a supercell: 2 s on 16 vCPUs (Intel Xeon).", "r²SCAN single point, 3 runs (6 atoms, 1,152 k-points): 6 to 14 s each on 4 vCPUs, summing to 32 s.", "r²SCAN single point, 9 runs: from 22 s (54 atoms, 16 k-points, spin-polarised) to 2.2 min (53 atoms, 128 k-points) on 16 vCPUs (AMD EPYC), summing to 9.2 min.", "r²SCAN relaxation in a fixed cell, 10 runs (16 k-points): from 23 s (54 atoms, 4 steps) to 55 s (53 atoms, 11 steps) on 16 vCPUs (AMD EPYC), summing to 5.3 min.", "Together these used 3.9 vCPU-hours.", "Its runs, timed or not, include those on the perfect crystal, but not any shared ones behind its elements' energies and its competing phases."]}}